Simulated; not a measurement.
{"formula": "TlCr3V2S8", "space_group": "Cm", "property": "Bader charges", "method": {"name": "r²SCAN, with Bader's analysis of the density", "program": "our DFT code", "known_error": "In our tests on over 100 crystals, our DFT code's and VASP's mean charges of an element differed by 0.01 e in the median, and by about 0.3 e at most, in perchlorates, where our DFT code's match a calculation with all the electrons."}, "notes": ["Sites are numbered by element in the order of the structure's list, and are given only where an element's atoms differ by 0.05 e or more.", "A Bader charge is not an oxidation state: in a salt it's usually smaller, and in an alloy it also counts how the atoms share the space.", "Our own script averages the atoms' charges, and gives any maximum of the density on a bond between two like atoms of a non-metal or metalloid to those atoms.", "The values leave out spin–orbit coupling.", "The remaining notes are on the crystal's structure and ground state.", "r²SCAN can choose the wrong magnetic order, or give one to a crystal that really has none."], "caution": "The crystal's structure or ground state is in some doubt; see the notes after the results.", "values": {"mean_charges_e": {"Tl": 0.71, "Cr": 1.39, "V": 1.5, "S": -0.99}, "charges_of_unlike_sites_e": {"S1": -1.01, "S2": -1.08, "S3": -0.88, "S4": -0.98, "S5": -0.95, "S6": -0.9, "S7": -1.06, "S8": -1.03}, "mean_basin_volumes_Å3": {"Tl": 28.3, "Cr": 9.6, "V": 9.4, "S": 22.9}}, "structure": {"cell": {"a": 17.643, "b": 3.491, "c": 8.683, "beta": 104.26}, "sites": [["Tl", "2a", 0, 0, 0], ["Cr", "2a", 0.1467, 0, 0.4681], ["Cr", "2a", 0.1925, 0, 0.8179], ["Cr", "2a", 0.7816, 0, 0.1534], ["V", "2a", 0.4809, 0, 0.4911], ["V", "2a", 0.8386, 0, 0.508], ["S", "2a", 0.0618, 0, 0.6405], ["S", "2a", 0.251, 0, 0.3319], ["S", "2a", 0.3162, 0, -0.0008], ["S", "2a", 0.4032, 0, 0.6739], ["S", "2a", 0.5747, 0, 0.3188], ["S", "2a", 0.6577, 0, 0.9722], ["S", "2a", 0.7277, 0, 0.6412], ["S", "2a", 0.914, 0, 0.3222]], "relaxed_in": "r²SCAN", "starting_structure": "a calculated one from the Materials Project"}, "ground_state": {"method": "r²SCAN", "program": "our DFT code", "energy_above_hull_meV_per_atom": 0, "magnetic_order": "antiferromagnetic"}, "notes_on_the_results": {"notes": ["The remaining notes are on the crystal's structure and ground state.", "Without a U, the gap in r²SCAN of a compound with moments on an open d shell can be several times too narrow."]}, "run_times": {"this_property": ["Our DFT code, r²SCAN single point with Bader charges (28 atoms, 96 k-points, spin-polarised): 1.8 min on 16 vCPUs (Intel Xeon)."]}}